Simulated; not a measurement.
{"formula": "Y6SbTe3S2", "space_group": "C2/m", "property": "orbital make-up of the electronic states", "method": {"name": "r²SCAN+rVV10, with Löwdin's projections of the states", "program": "our DFT code", "known_error": "In our tests on 61 crystals, our DFT code and VASP agreed within 0.05 eV on a centre and 1 point on a share nine times in ten, but another choice of orbitals often changes a share by 10 to 60% of itself, and typically moves a centre by 0.1 eV, or by 0.3 for an early metal's d and 0.7 for a metal's p."}, "notes": ["Our DFT code projects the states on free atoms' orbitals, made orthogonal by Löwdin's method, and our own script averages over energy, so counts and shares are approximate.", "A shell's centre is the mean energy of the middle 80% of its filled states, over all its element's atoms, and its marks are the means around their 10% and 90% points. Its count includes its share of the bonds, so a formally empty shell has one too.", "Energies are from the Fermi level, and states are counted down to −17 eV. A shell may have gaps between its marks, so its centre is a mean and needn't be a level. Weight in a distant band can pull a mark far out, and the centre too.", "Densities of states are of both spins, and are converged to about 5%, except beside narrow peaks and in dips. Those at the Fermi level are averaged over about 0.1 eV, so beside a steep edge they take in its tail.", "The rest of the states lies in shells that aren't named, such as most elements' outer s, or in no orbital, as between the atoms. Most metals' empty p shells aren't projected on, so their neighbours' counts and shares take in part of that weight.", "The d shell of Y is wide enough to take in part of the neighbours' states, so its weight in the filled states and at the Fermi level can be too high.", "These states are calculated without spin–orbit coupling, which would split Sb 5p and Te 5p."], "structure": {"cell": {"a": 7.221, "b": 12.477, "c": 7.407, "beta": 109.02}, "sites": [["Y", "4i", 0.284, 0, 0.7888], ["Y", "8j", 0.2503, 0.3235, 0.7838], ["Sb", "2a", 0, 0, 0], ["Te", "2d", 0, 0.5, 0.5], ["Te", "4h", 0, 0.1602, 0.5], ["S", "4g", 0, 0.3319, 0]], "relaxed_in": "r²SCAN+rVV10", "starting_structure": "a calculated one from the Alexandria database"}, "values": {"filled_shells": {"Y 4d": {"electrons_per_atom": 2.2, "centre_eV": null, "lower_mark_eV": null, "upper_mark_eV": -0.3}, "Sb 5s": {"electrons_per_atom": 1.4, "centre_eV": -10.17, "lower_mark_eV": -10.2, "upper_mark_eV": -9.3}, "Sb 5p": {"electrons_per_atom": 3.8, "centre_eV": -3.15, "lower_mark_eV": -4.9, "upper_mark_eV": -2.3}, "Te 5s": {"electrons_per_atom": 1.6, "centre_eV": -12.53, "lower_mark_eV": -12.9, "upper_mark_eV": -12.0}, "Te 5p": {"electrons_per_atom": 4.6, "centre_eV": -4.14, "lower_mark_eV": -5.5, "upper_mark_eV": -2.8}, "S 3p": {"electrons_per_atom": 4.6, "centre_eV": -5.56, "lower_mark_eV": -6.2, "upper_mark_eV": -4.4}}, "states_at_the_fermi_level_per_eV_per_atom": 0.4, "mean_states_per_eV_per_atom_in_ranges_from_the_fermi_level": {"−1.5 to 0 eV": 0.27, "−0.3 to 0 eV": 0.41, "0 to 0.3 eV": 0.37, "0 to 1.5 eV": 0.6}, "shares_at_the_fermi_level_percent": {"Y 4d": 85, "Te 5p": 5, "Sb 5p": 2, "S 3p": 1, "the rest": 7}, "states_at_the_fermi_level_per_eV_per_atom_of_its_element": {"Y 4d": 0.68, "Sb 5s": 0.006, "Sb 5p": 0.091, "Te 5s": 0.004, "Te 5p": 0.073, "S 3p": 0.031}}, "ground_state": {"method": "r²SCAN+rVV10", "program": "our DFT code", "energy_above_hull_meV_per_atom": 53, "magnetic_order": "none"}, "notes_on_the_results": {"notes": ["Part of Y 4d lies far down, among the s bands, which pull its lower mark down to −9.4 eV, and can pull its centre too, which comes out at −3.38 eV, so neither is given as a value.", "Within 1.5 eV of the Fermi level the density of states, per eV and atom and averaged over about 0.1 eV, is highest (1.06) at the upper end of that range. Within 1.5 eV of the Fermi level it is lowest (0.058) at the lower end of that range."]}, "run_times": {"this_property": ["Our DFT code, r²SCAN+rVV10 single point with density of states (12 atoms, 180 k-points, 1,210-point k-mesh for the density of states): 65 s on 16 vCPUs (AMD EPYC)."]}}